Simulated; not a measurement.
{"formula": "CaMnOSe", "space_group": "Pnma", "property": "orbital make-up of the electronic states", "method": {"name": "r²SCAN, with Löwdin's projections of the states", "program": "our DFT code", "known_error": "In our tests on 61 crystals, our DFT code and VASP agreed within 0.05 eV on a centre and 1 point on a share nine times in ten, but another choice of orbitals often changes a share by 10 to 60% of itself, and typically moves a centre by 0.1 eV, or by 0.3 for an early metal's d and 0.7 for a metal's p."}, "notes": ["Our DFT code projects the states on free atoms' orbitals, made orthogonal by Löwdin's method, and our own script averages over energy, so counts and shares are approximate.", "A shell's centre is the mean energy of the middle 80% of its filled states, over all its element's atoms, and its marks are the means around their 10% and 90% points. Its count includes its share of the bonds, so a formally empty shell has one too.", "What a shell has below the lowest energy that is counted, as in the 2s bands of N, O and F, is left out, so its count can be short.", "Energies are from the valence-band top, and states are counted down to −12 eV. A shell may have gaps between its marks, so its centre is a mean and needn't be a level. Weight in a distant band can pull a mark far out, and the centre too.", "The shares of the highest filled and the lowest empty state are means over any states that are degenerate with them. Those within 0.3 eV can differ, since a flatter band nearby can outweigh that state.", "The rest of the states lies in shells that aren't named, such as most elements' outer s, or in no orbital, as between the atoms. At the lowest empty state it is so large that the named shells are a poor description. Most metals' empty p shells aren't projected on, so their neighbours' counts and shares take in part of that weight.", "The empty d shell of Ca is projected on for the shares, and not for the counts.", "The d shell of Ca is wide enough to take in part of the neighbours' states, so its weight in the filled states can be too high.", "These states are calculated without spin–orbit coupling, which would split Se 4p.", "The remaining notes are on the crystal's structure and ground state.", "r²SCAN can choose the wrong magnetic order, or give one to a crystal that really has none."], "caution": "The crystal's structure or ground state is in some doubt; see the notes after the results.", "structure": {"cell": {"a": 5.948, "b": 3.881, "c": 13.531}, "sites": [["Ca", "4c", 0.2455, 0.25, 0.0872], ["Mn", "4c", 0.1339, 0.25, 0.7996], ["O", "4c", 0.3047, 0.25, 0.6763], ["Se", "4c", 0.2407, 0.25, 0.4121]], "relaxed_in": "r²SCAN", "starting_structure": "a calculated one from the Open Quantum Materials Database"}, "values": {"filled_shells": {"Mn 3d": {"electrons_per_atom": 5.3, "centre_eV": -2.14, "lower_mark_eV": -4.3, "upper_mark_eV": -0.4}, "O 2p": {"electrons_per_atom": 5.3, "centre_eV": -3.67, "lower_mark_eV": -4.8, "upper_mark_eV": -1.2}, "Se 4p": {"electrons_per_atom": 5.3, "centre_eV": -2.42, "lower_mark_eV": -3.9, "upper_mark_eV": -0.6}}, "shares_within_0.3_eV_of_the_valence_band_top_percent": {"Mn 3d": 48, "Se 4p": 28, "O 2p": 17, "Ca 3d": 3, "the rest": 4}, "shares_within_0.3_eV_of_the_conduction_band_bottom_percent": {"Mn 3d": 48, "Ca 3d": 28, "Se 4p": 3, "O 2p": 1, "the rest": 19}, "shares_of_the_highest_filled_state_percent": {"Mn 3d": 47, "Se 4p": 26, "O 2p": 20, "Ca 3d": 3, "the rest": 4}, "shares_of_the_lowest_empty_state_percent": {"Mn 3d": 11, "Ca 3d": 4, "Se 4p": 2, "O 2p": 2, "the rest": 81}}, "ground_state": {"method": "r²SCAN", "program": "our DFT code", "energy_above_hull_meV_per_atom": 0, "magnetic_order": "antiferromagnetic"}, "notes_on_the_results": {"notes": ["The remaining notes are on the crystal's structure and ground state.", "Without a U, the gap in r²SCAN of a compound with moments on an open d shell can be several times too narrow."]}, "run_times": {"this_property": ["Our DFT code, r²SCAN single point with density of states, 2 runs (32 atoms, 60 k-points, 280-point k-mesh for the density of states, spin-polarised): 2.8 to 3.0 min each on 16 vCPUs (AMD EPYC).", "Of these, the runs added for the analysis of the shells (methods run: r²SCAN) used 45 vCPU-minutes.", "Of these, the runs added for the analysis of the band edges (methods run: r²SCAN) used 48 vCPU-minutes.", "A calculation may also rest on runs that weren't added for it."]}}